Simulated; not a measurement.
{"formula": "LaInOSe2", "space_group": "Aem2", "property": "electronic permittivity and Born charges", "method": {"name": "HSE06 perturbation theory, with the ions held, on the structure from r²SCAN", "program": "dft", "known_error": "In our tests of HSE06 on 19 crystals without moments, the electronic permittivity was typically 2% from the measured one, and at worst 35% too low."}, "notes": ["The indices and the reflectance, at normal incidence, hold well below the gap and above the vibrations, and the polarisability is by Clausius and Mossotti's relation. A single permittivity is a mean over directions, and the single index and the reflectance follow from the mean electronic permittivity. The principal indices are listed lowest first, and the birefringence is their spread.", "Tensors have x along a and y in the plane of a and b, and a Born tensor is that of the atom at its site's listed position, with a row for each direction of the field. An element's sites are numbered in the structure's order.", "The remaining notes are on the crystal's structure and ground state.", "The gap in r²SCAN is typically 20 to 30% too narrow, by our tests."], "caution": "Some of these results are doubtful; see the notes after them.", "values": {"electronic_permittivity": 6.93, "refractive_index": 2.63, "principal_refractive_indices": [2.608, 2.617, 2.674], "birefringence": 0.066, "reflectance_below_the_gap": 0.202, "electronic_polarisability_Å3_per_formula_unit": 18.4, "electronic_permittivity_tensor": [[6.85, 0, 0], [0, 7.15, 0], [0, 0, 6.8]], "born_charges_e": [{"site": "La", "mean": 4.66, "tensor": [[4.98, 0, -0.03], [0, 4.5, 0], [0, 0, 4.52]]}, {"site": "In", "mean": 3.47, "tensor": [[2.48, 0, -0.18], [0, 4.23, 0], [0.2, 0, 3.69]]}, {"site": "O", "mean": -3.36, "tensor": [[-3.85, -0.02, 0], [-0.02, -3.09, 0], [0, 0, -3.14]]}, {"site": "Se1", "mean": -2.1, "tensor": [[-2.19, 0, 0.07], [0, -2.1, 0], [0.03, 0, -2.02]]}, {"site": "Se2", "mean": -2.67, "tensor": [[-1.42, 0, 0.09], [0, -3.54, 0], [0.29, 0, -3.05]]}]}, "structure": {"cell": {"a": 13.417, "b": 5.831, "c": 5.927}, "sites": [["La", "4c", 0.0899, 0.25, 0], ["In", "4c", 0.3907, 0.25, 0.4379], ["O", "4a", 0, 0, 0.2483], ["Se", "4c", 0.2059, 0.25, 0.5009], ["Se", "4c", 0.4134, 0.25, 0.9843]], "relaxed_in": "r²SCAN", "starting_structure": "a guess, made by putting other elements into another crystal's structure, and relaxing or resizing it with learned potentials"}, "ground_state": {"method": "r²SCAN", "program": "dft", "energy_above_hull_meV_per_atom": 0, "magnetic_order": "none"}, "notes_on_the_results": {"notes": ["Those differ slightly, which adds to the error of any difference between the runs, and can by itself fail a check.", "The field's first k-mesh was too coarse, so HSE06's response is from a finer one.", "Where the gap without exact exchange is narrow or closed, as it is here, HSE06's electronic permittivity can be far off.", "The structure's stability wasn't tested in HSE06. In r²SCAN a vibration at Γ is imaginary, at 41i cm⁻¹."]}, "run_times": {"this_property": ["HSE06 single point (10 atoms, 32 k-points): 24 s on 16 vCPUs (AMD EPYC).", "HSE06 DFPT permittivity and Born charges with their ground state (10 atoms, 32 k-points): 16 min on 16 vCPUs (AMD EPYC).", "r²SCAN DFPT permittivity and Born charges with their ground state (10 atoms, 32 k-points): 2.6 min on 4 vCPUs (AMD EPYC).", "r²SCAN DFPT permittivity and Born charges with their ground state (10 atoms, 120 k-points, further k-points of its own for the field's response): 36 s on 16 vCPUs (AMD EPYC).", "HSE06 DFPT permittivity and Born charges with their ground state (10 atoms, 144 k-points, further k-points of its own for the field's response): 2.7 min on 32 vCPUs (AMD EPYC).", "Together these used 6.0 vCPU-hours."]}}